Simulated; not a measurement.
{"formula": "AgIn3", "space_group": "R-3m", "property": "electric field gradients and quadrupole couplings", "method": {"name": "r²SCAN", "program": "dft", "known_error": "In our tests on 74 crystals, 83 quadrupole couplings of various elements lay typically 10% from the measured ones, and within 25% four times in five, though small ones can be far off."}, "notes": ["The gradients are for atoms at rest. Vzz is the tensor's principal value of largest size. A coupling is the size of eQVzz/h, for the isotope's tabulated quadrupole moment Q (Stone, IAEA, INDC(NDS)-0833, 2021). A site's number counts its element's sites in the structure's order.", "Spin–orbit coupling is left out, which can move the gradients at and beside In. In our tests it moved some heavy elements' by next to nothing, and Bi's in Bi₂Se₃ by over half."], "caution": "Some of these results are doubtful; see the notes after them.", "structure": {"cell": {"a": 3.482, "c": 27.002}, "sites": [["Ag", "3a", 0, 0, 0], ["In", "3b", 0, 0, 0.5], ["In", "6c", 0, 0, 0.2563]], "relaxed_in": "r²SCAN", "starting_structure": "a calculated one from the Alexandria database"}, "values": {"sites": {"Ag": {"Vzz_1e21_V_per_m2": -5.06, "asymmetry": 0.0}, "In1": {"Vzz_1e21_V_per_m2": -9.3, "asymmetry": 0.0, "Vzz_axis": "along c", "isotope": "115In", "quadrupole_coupling_size_MHz": 174, "highest_NQR_line_MHz": 28.9}, "In2": {"Vzz_1e21_V_per_m2": -7.81, "asymmetry": 0.0, "Vzz_axis": "along c", "isotope": "115In", "quadrupole_coupling_size_MHz": 146, "highest_NQR_line_MHz": 24.3}}}, "ground_state": {"method": "r²SCAN", "program": "dft", "energy_above_hull_meV_per_atom": 59, "magnetic_order": "none"}, "notes_on_the_results": {"notes": ["By Löwdin's projections, In1's p orbital along the axis of Vzz holds 0.67 electrons, and the two across it 0.55 each on average; In2's p orbital along the axis of Vzz holds 0.77 electrons, and the two across it 0.61 each on average. These counts move charge from anions to cations, so they compare only between sites with like neighbours, and to about 0.03 electron. In our tests an imbalance of under 0.2 electron followed the gradient poorly.", "At Ag, a coarser mesh of k-points may change the gradient by up to a quarter, or by 0.04 × 10²¹ V/m² where it is small.", "The remaining notes are on the crystal's structure and ground state.", "Another structure of this formula, one built by analogy with a form of Ag₃In₈Ga, in space group Pm-3m, lies 52 meV per atom below the crystal."]}, "run_times": {"this_property": ["r²SCAN single point with electric field gradients (4 atoms, 12,250 k-points): 24 s on 16 vCPUs (Intel Xeon).", "r²SCAN single point with electric field gradients (4 atoms, 4,563 k-points): 50 s on 4 vCPUs (Intel Xeon).", "r²SCAN single point (4 atoms, 2,646 k-points): 19 s on 4 vCPUs (AMD EPYC).", "Together these used 11 vCPU-minutes."]}}